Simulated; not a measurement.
{"formula": "CaMgSi", "space_group": "Pnma", "property": "the elastic constants, and the bulk, shear and Young's moduli, in HSE06", "method": {"name": "small strains in HSE06, starting from the crystal as relaxed in HSE06", "program": "dft", "run_in": "HSE06", "as_run": ["The DFT code strained the relaxed crystal in HSE06. Its stresses aren't corrected for its coarse k-mesh, since r²SCAN may not hold this insulator's state."], "in_general": "The crystal is relaxed in HSE06, with D3 dispersion if its ground state is in HSE06+D3 or has layers, chains or molecules, and strained slightly along each independent direction, in its magnetic order. Each cell's atoms are relaxed on a coarse k-mesh, and r²SCAN's change of stress on a fine one corrects for that, except in magnetic, correlated or nearly gapless insulators. The moduli are Hill's means at 0 K. The DFT code relaxes the crystal and each strained cell's atoms, and gives the stresses. Our own scripts combine them and fit the constants."}, "notes": ["The DFT code strained the relaxed crystal in HSE06. Its stresses aren't corrected for its coarse k-mesh, since r²SCAN may not hold this insulator's state."], "values": {"bulk_modulus_in_HSE06_in_GPa": 53, "shear_modulus_in_HSE06_in_GPa": 44, "Young's_modulus_in_HSE06_in_GPa": 103}, "structure": {"cell": {"a": 7.468, "b": 4.429, "c": 8.279}, "sites": [["Ca", "4c", 0.0193, 0.25, 0.1811], ["Mg", "4c", 0.144, 0.25, 0.5638], ["Si", "4c", 0.2711, 0.25, 0.8852]], "relaxed_in": "HSE06", "starting_structure": "a measured one from the Crystallography Open Database"}, "notes_on_the_results": {"notes": ["Elastic constants in GPa (atoms relaxed under strains of about 1%, x along a and y in the plane of a and b): C₁₁ = 115, C₁₂ = 19.1, C₁₃ = 21.4, C₂₂ = 119, C₂₃ = 36.8, C₃₃ = 93.1, C₄₄ = 52.5, C₅₅ = 41.6, C₆₆ = 44.2.", "A polycrystal, by Hill's mean: bulk modulus 53.3 GPa, shear modulus 43.7 GPa, Young's modulus 103 GPa, Poisson's ratio 0.18."]}, "run_times": {"this_calculation": ["HSE06 relaxation in a fixed cell for the elastic constants, 7 runs (12 atoms, 45 k-points): from 15 s (1 step) to 59 s (3 steps) on 16 vCPUs, summing to 3.4 min."]}}